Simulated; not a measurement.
{"formula": "CsPbI3", "space_group": "Pnma", "property": "the band gap in LAK, TASK, mTASK or HLE17, semilocal stand-ins for a hybrid", "method": {"name": "a meta-GGA made for gaps, starting from the crystal as relaxed in r²SCAN+rVV10", "program": "VASP 6.6.1", "settings": {"functional": "TASK"}, "run_in": "TASK", "in_general": "Each meta-GGA is self-consistent on the ground state's structure and magnetic order, without spin–orbit coupling. Against measured gaps, our mean signed errors for s–p semiconductors and for insulators over 4.5 eV were: TASK +0.1 and −0.5 eV, mTASK +0.4 and +0.5, LAK −0.2 and −2.4, HLE17 −0.3 and −1.7, and r²SCAN −0.6 and −2.5. All were low for oxides with empty d shells, and TASK averaged −0.7 in oxides and fluorides. VASP gives the levels, and our own scripts find the band edges. Any check in GPAW calls Libxc through a wrapper of our own for LAK and HLE17, and makes some of its PAW files afresh.", "caveats": ["With Tl, Pb or Bi, TASK's gaps lay 0.9 eV over the measured ones on average in our 15 tests, partly for want of spin–orbit coupling.", "Two forms have this group. This is the yellow one, and the black perovskite is calculated apart."]}, "notes": ["With Tl, Pb or Bi, TASK's gaps lay 0.9 eV over the measured ones on average in our 15 tests, partly for want of spin–orbit coupling."], "structure": {"cell": {"a": 10.448, "b": 4.789, "c": 17.746}, "sites": [["Cs", "4c", 0.0836, 0.25, 0.1715], ["Pb", "4c", 0.3396, 0.25, 0.9391], ["I", "4c", 0.1999, 0.25, 0.7862], ["I", "4c", 0.3385, 0.25, 0.5022], ["I", "4c", 0.4669, 0.25, 0.1142]], "relaxed_in": "r²SCAN+rVV10", "starting_structure": "a measured one from the Crystallography Open Database"}, "values": {"band_gap_in_TASK_in_eV": 3.76, "excess_of_the_least_direct_gap_over_the_band_gap_in_TASK_in_eV": 0.04}, "notes_on_the_results": {"notes": ["Band gap in TASK, by VASP, on the structure that r²SCAN+rVV10 gave: 3.76 eV, indirect, from a point near k = (0, 0.16, 0) to the zone-boundary point k = (0.5, 0, 0.5). The least direct gap is 3.80 eV, at a point near k = (0.4, 0, 0). Here k is in the reciprocal axes of the conventional cell.", "Band gap in r²SCAN+rVV10 itself, by our DFT code in the ground state: 2.82 eV, indirect, from a point near k = (0, 0.17, 0) to the zone-boundary point k = (0.5, 0, 0.5)."]}, "run_times": {"this_calculation": ["VASP, TASK ground state and band-edge search (20 atoms, 12 k-points): 16 min on 16 vCPUs (AMD EPYC)."]}}